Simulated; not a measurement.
{"formula": "Hf2ON2", "space_group": "C2/m", "property": "electric field gradients and quadrupole couplings", "method": {"name": "r²SCAN", "program": "dft", "known_error": "In our tests on 74 crystals, 83 quadrupole couplings of various elements lay typically 10% from the measured ones, and within 25% four times in five, though small ones can be far off."}, "notes": ["The gradients are for atoms at rest. Vzz is the tensor's principal value of largest size. A coupling is the size of eQVzz/h, for the isotope's tabulated quadrupole moment Q (Stone, IAEA, INDC(NDS)-0833, 2021). A site's number counts its element's sites in the structure's order.", "Spin–orbit coupling is left out, which can move the gradients at and beside Hf. In our tests it moved some heavy elements' by next to nothing, and Bi's in Bi₂Se₃ by over half.", "The remaining notes are on the crystal's structure and ground state.", "The gap in r²SCAN is typically 20 to 30% too narrow, by our tests."], "values": {"sites": {"Hf1": {"Vzz_1e21_V_per_m2": -14.1, "asymmetry": 0.71, "isotope": "177Hf", "quadrupole_coupling_size_MHz": 1148, "highest_NQR_line_MHz": 233}, "Hf2": {"Vzz_1e21_V_per_m2": 29.3, "asymmetry": 0.64, "isotope": "177Hf", "quadrupole_coupling_size_MHz": 2390, "highest_NQR_line_MHz": 490}, "Hf3": {"Vzz_1e21_V_per_m2": 33.8, "asymmetry": 0.8, "isotope": "177Hf", "quadrupole_coupling_size_MHz": 2758, "highest_NQR_line_MHz": 551}, "O1": {"Vzz_1e21_V_per_m2": 2.19, "asymmetry": 0.54, "isotope": "17O", "quadrupole_coupling_size_MHz": 1.36, "highest_NQR_line_MHz": 0.387}, "O2": {"Vzz_1e21_V_per_m2": 1.94, "asymmetry": 0.01, "isotope": "17O", "quadrupole_coupling_size_MHz": 1.2, "highest_NQR_line_MHz": 0.359}, "N1": {"Vzz_1e21_V_per_m2": 1.35, "asymmetry": 0.23, "Vzz_axis": "at 85° to its shortest bond (to Hf)", "isotope": "14N", "quadrupole_coupling_size_MHz": 0.668, "highest_NQR_line_MHz": 0.54}, "N2": {"Vzz_1e21_V_per_m2": -0.86, "asymmetry": 0.36, "Vzz_axis": "at 30° to its shortest bond (to Hf)", "isotope": "14N", "quadrupole_coupling_size_MHz": 0.427, "highest_NQR_line_MHz": 0.359}, "N3": {"Vzz_1e21_V_per_m2": -3.01, "asymmetry": 0.05, "Vzz_axis": "towards a neighbouring Hf", "isotope": "14N", "quadrupole_coupling_size_MHz": 1.49, "highest_NQR_line_MHz": 1.14}}}, "structure": {"cell": {"a": 13.641, "b": 3.25, "c": 8.151, "beta": 100.35}, "sites": [["Hf", "4i", 0.13, 0, 0.4746], ["Hf", "4i", 0.1951, 0, 0.1313], ["Hf", "4i", 0.4689, 0, 0.1918], ["O", "2a", 0, 0, 0], ["O", "4i", 0.2889, 0, 0.3828], ["N", "4i", 0.0366, 0, 0.6568], ["N", "4i", 0.328, 0, 0.0362], ["N", "4i", 0.3741, 0, 0.7147]], "relaxed_in": "r²SCAN", "starting_structure": "a calculated one from the Materials Project"}, "ground_state": {"method": "r²SCAN", "program": "dft", "energy_above_hull_meV_per_atom": 70, "magnetic_order": "none"}, "notes_on_the_results": {"notes": ["By Löwdin's projections, N1's p orbital along the axis of Vzz holds 1.41 electrons, and the two across it 1.44 each on average; N2's p orbital along the axis of Vzz holds 1.44 electrons, and the two across it 1.43 each on average; N3's p orbital along the axis of Vzz holds 1.51 electrons, and the two across it 1.41 each on average. These counts move charge from anions to cations, so they compare only between sites with like neighbours, and to about 0.03 electron. In our tests an imbalance of under 0.2 electron followed the gradient poorly.", "The remaining notes are on the crystal's structure and ground state.", "The crystal lies 70 meV per atom above another structure of this formula, one from the Materials Project in space group P1."]}, "run_times": {"this_property": ["r²SCAN single point with electric field gradients (15 atoms, 240 k-points): 14 s on 16 vCPUs (AMD EPYC).", "r²SCAN single point (15 atoms, 240 k-points): 19 s on 16 vCPUs (AMD EPYC).", "Together these used 8.8 vCPU-minutes."]}}